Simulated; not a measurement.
{"material": "amorphous In₆₄W₂₀Zn₁₆ oxide", "family": "amorphous oxide semiconductors", "design": {"base": "In", "second": "Zn", "second_percent": 16, "third": "W", "third_percent": 20, "fourth": null, "fourth_percent": 0}, "nominal_atomic_percent": {"In": 23.53, "O": 63.24, "W": 7.35, "Zn": 5.88}, "method": "One cell of this glass, which learned potentials quenched from the melt and DFT then relaxed. One cell's values scatter about the glass's. Springs kept the hot anions from pairing. So fast a quench leaves more disorder than a real glass has, and the composition may really crystallise or unmix. VASP then calculated the cells in r²SCAN+rVV10 at one k-point, without spin. A cell counts as relaxed if no force is over 0.15 eV/Å. A learned potential proposes how the ions follow a strain or a field, and directions in which it slides are pinned. That can leave one cell's modulus a fifth too high. The moduli are Voigt's averages, an upper bound. Neighbours are counted within 1.32 times the cation's usual distance to its three nearest anions, and their means are over the cations. The mean bond length averages each kind of bond's median. The formation energy is from the elements' crystals and molecules, whose runs had their own cutoff and k-meshes, with no correction. The electrons' responses are plain r²SCAN's. ε∞ is from our DFT code, by perturbation theory on a 3×3×3 mesh, with the cells as VASP had relaxed them. The ions' part of κ is VASP's, with Born charges from a finite field at one k-point. The spectrum is VASP's, of independent electrons on a 3×3×3 mesh, with the empty bands raised by HSE06's shift. Tauc's line is fitted where α is 30,000 to 200,000 per cm, and no gap is given where it ends well below the cells' lowest transitions. The index is at 633 nm, from our DFT code's ε∞, with that spectrum's dispersion.", "check_against_measurements": {"summary": "Against measurements on dense films and bulk glasses of oxides and oxynitrides, this method's mean error, and its root-mean-square error in a change, were: density 1% low and 5% (45 cases); Young's modulus 18% low and 21% (29 cases); index 1% high and 3% (34 cases); dielectric constant κ 3% low and 37% (76 cases); Tauc gap 13% low and 23% (31 cases, and 1 with no value). Over amorphous materials of all sorts, they were 1% high and 2% for 50 bond lengths, and 1% high and 13% for 53 coordination numbers. No formation energy or thermal conductivity was compared. Those cases had ε∞ from VASP's finite field at one k-point, so the index and κ with our DFT code's ε∞ haven't been compared with measurements.", "properties": {"density": {"bar": "met", "least_change_taken_as_resolved": "12%"}, "Young's modulus": {"bar": "missed, with an error in a change of 21% (23% among films), against a bar of 11% and 64% for predicting no change", "least_change_taken_as_resolved": "26%"}, "refractive index": {"bar": "missed, with an error in a change of 4.1% among films, against a bar of 3.5% and 19% for predicting no change", "least_change_taken_as_resolved": "7%"}, "dielectric constant κ": {"bar": "missed, with an error in a change of 37% (45% among films), against a bar of 15% and 90% for predicting no change", "least_change_taken_as_resolved": "57%"}, "mean bond length": {"bar": "missed, with an error in a change of 2.7% among films, against a bar of 2% and 22% for predicting no change", "least_change_taken_as_resolved": "4%"}, "mean coordination number": {"bar": "missed, with an error in a change of 13% (15% among films), against a bar of 10% and 69% for predicting no change", "least_change_taken_as_resolved": "17%"}}}, "atoms_in_the_cell": {"In": 24, "O": 63, "W": 7, "Zn": 6}, "density_g_per_cm3": 6.868, "youngs_modulus_gpa": 90.634, "mean_coordination": 5.459, "mean_bond_length_angstrom": 2.088, "formation_energy_ev_per_atom": -1.9, "static_dielectric_constant": 18.258, "refractive_index": 2.138, "tauc_gap_ev": 3.356, "bulk_modulus_gpa": 96.333, "shear_modulus_gpa": 33.738, "electronic_dielectric_constant": 4.346, "hse06_gap_between_levels_at_gamma_ev": 2.972, "failures": [], "structure_from_the_learned_potential": {"cubic_cell_side_angstrom": 11.026, "positions_angstrom": {"In": [[0.381, 4.868, 7.924], [3.02, 2.525, 7.254], [0.239, 1.736, 2.188], [8.788, 0.247, 4.709], [2.975, 10.93, 9.291], [10.753, 7.647, 5.304], [5.446, 0.405, 6.074], [8.248, 0.288, 0.794], [1.206, 7.887, 8.655], [10.021, 9.252, 2.552], [0.367, 3.423, 5.041], [8.462, 2.402, 6.96], [6.941, 6.031, 3.62], [0.256, 10.089, 10.878], [8.485, 5.541, 6.338], [6.792, 8.189, 5.901], [4.451, 5.917, 1.283], [3.306, 2.298, 0.826], [0.529, 0.167, 5.767], [5.729, 8.012, 9.469], [8.081, 10.493, 7.974], [1.402, 4.922, 11.011], [3.52, 5.748, 7.76], [5.995, 1.608, 9.547]], "O": [[6.697, 3.415, 10.265], [7.422, 0.176, 9.976], [3.288, 6.365, 2.986], [0.914, 0.633, 9.677], [1.942, 4.572, 6.513], [6.505, 6.08, 5.703], [7.61, 7.685, 10.548], [6.593, 8.072, 3.77], [9.631, 9.215, 8.682], [10.727, 4.195, 9.908], [2.148, 7.754, 5.09], [7.287, 10.261, 5.849], [6.732, 1.185, 7.619], [1.234, 2.783, 8.519], [9.048, 5.038, 1.351], [8.705, 6.187, 8.443], [5.182, 6.141, 8.983], [4.631, 7.784, 0.387], [9.497, 2.055, 8.919], [3.356, 4.434, 0.491], [1.421, 9.724, 7.104], [3.966, 1.783, 9.873], [1.891, 9.185, 10.045], [10.037, 1.478, 0.444], [3.95, 5.834, 5.599], [2.54, 3.982, 3.94], [2.42, 10.401, 4.821], [1.203, 2.751, 0.421], [1.899, 5.863, 9.183], [4.643, 2.258, 5.389], [10.495, 9.652, 4.656], [10.855, 3.718, 3.024], [7.494, 2.225, 2.041], [3.157, 7.919, 7.587], [4.859, 2.427, 2.275], [8.87, 5.236, 4.069], [6.032, 10.289, 1.283], [3.647, 0.426, 7.376], [5.772, 0.469, 3.843], [6.124, 3.97, 4.037], [10.0, 3.952, 6.542], [0.626, 5.777, 4.47], [4.528, 3.88, 7.69], [9.453, 9.536, 0.512], [7.249, 4.033, 7.198], [4.718, 9.791, 9.88], [7.075, 8.589, 8.018], [0.623, 5.863, 1.605], [8.359, 10.548, 2.79], [8.809, 7.511, 5.861], [2.315, 1.477, 2.633], [3.68, 9.222, 2.411], [10.58, 1.389, 4.191], [6.363, 5.482, 1.725], [9.579, 0.585, 6.7], [7.632, 2.017, 4.877], [4.698, 9.303, 5.867], [1.673, 1.93, 5.735], [3.26, 11.006, 0.571], [10.052, 7.307, 3.093], [0.162, 6.871, 7.229], [10.554, 7.24, 10.221], [0.61, 10.477, 1.928]], "W": [[2.895, 9.078, 6.07], [10.988, 2.293, 9.839], [9.005, 7.639, 9.435], [10.186, 5.446, 2.632], [4.44, 9.625, 0.83], [6.283, 2.255, 3.414], [2.563, 5.679, 4.463]], "Zn": [[2.323, 10.535, 2.855], [5.581, 4.185, 5.977], [3.157, 2.088, 4.216], [6.49, 9.81, 3.181], [6.232, 4.562, 8.812], [7.395, 4.08, 0.85]]}}, "structure_relaxed_by_dft": {"cubic_cell_side_angstrom": 10.958, "positions_angstrom": {"In": [[0.329, 4.878, 7.894], [3.001, 2.409, 7.467], [0.243, 1.727, 2.198], [8.794, 0.248, 4.692], [2.881, 10.762, 9.165], [10.725, 7.624, 5.273], [5.476, 0.391, 5.977], [8.116, 0.343, 0.827], [1.216, 7.85, 8.637], [9.952, 9.197, 2.515], [0.444, 3.415, 5.042], [8.4, 2.397, 6.892], [6.92, 5.985, 3.537], [0.099, 10.003, 10.694], [8.439, 5.49, 6.27], [6.8, 8.132, 5.849], [4.429, 5.872, 1.24], [3.258, 2.269, 0.788], [0.569, 0.184, 5.822], [5.674, 7.972, 9.378], [8.085, 10.447, 7.957], [1.362, 4.895, 0.002], [3.492, 5.703, 7.721], [5.87, 1.523, 9.446]], "O": [[6.552, 3.314, 10.221], [7.355, 0.175, 9.911], [3.324, 6.316, 2.989], [0.835, 0.646, 9.56], [1.876, 4.691, 6.427], [6.485, 6.049, 5.639], [7.55, 7.56, 10.487], [6.584, 8.003, 3.717], [9.645, 9.221, 8.728], [10.588, 4.186, 9.884], [2.193, 7.727, 5.165], [7.305, 10.182, 5.831], [6.684, 1.168, 7.552], [1.189, 2.862, 8.503], [9.012, 4.93, 1.331], [8.67, 6.075, 8.389], [5.16, 6.084, 8.924], [4.55, 7.751, 0.337], [9.362, 2.063, 8.861], [3.326, 4.386, 0.458], [1.455, 9.713, 7.187], [3.795, 1.773, 9.58], [1.858, 9.12, 10.083], [9.916, 1.535, 0.456], [3.974, 5.81, 5.604], [2.513, 3.96, 3.953], [2.419, 10.349, 4.833], [1.184, 2.725, 0.434], [1.887, 5.833, 9.142], [4.766, 2.253, 5.208], [10.508, 9.613, 4.618], [10.847, 3.71, 3.016], [7.448, 2.178, 2.023], [3.22, 7.939, 7.641], [4.844, 2.397, 2.179], [8.827, 5.156, 4.058], [6.003, 10.191, 1.249], [3.671, 0.228, 7.228], [5.717, 0.416, 3.79], [6.09, 3.982, 3.95], [9.948, 3.919, 6.494], [0.628, 5.831, 4.387], [4.475, 3.821, 7.613], [9.28, 9.501, 0.526], [7.178, 4.004, 7.135], [4.699, 9.777, 9.77], [7.162, 8.493, 8.02], [0.626, 5.904, 1.595], [8.328, 10.511, 2.804], [8.795, 7.477, 5.856], [2.309, 1.46, 2.657], [3.607, 9.2, 2.377], [10.591, 1.415, 4.234], [6.351, 5.459, 1.629], [9.556, 0.588, 6.691], [7.587, 1.985, 4.832], [4.76, 9.182, 5.798], [1.759, 1.934, 5.828], [3.292, 0.076, 0.505], [9.872, 7.262, 3.056], [0.139, 6.883, 7.22], [10.472, 7.207, 10.16], [0.57, 10.44, 1.839]], "W": [[2.97, 9.084, 6.113], [10.835, 2.296, 9.819], [8.915, 7.571, 9.345], [10.126, 5.414, 2.616], [4.382, 9.585, 0.804], [6.194, 2.238, 3.407], [2.559, 5.673, 4.479]], "Zn": [[2.228, 10.453, 2.873], [5.518, 4.174, 5.9], [3.127, 2.059, 4.262], [6.479, 9.727, 3.137], [6.198, 4.494, 8.761], [7.344, 3.963, 0.854]]}}, "run_times": ["r²SCAN response to a field in our DFT code, 4 runs (100 to 104 atoms): 31 to 45 s each on one H100."]}